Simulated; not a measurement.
{"formula": "HgGa4Sb4Te", "space_group": "R3m", "property": "point defect", "of": {"defect": "Sb on Te's site"}, "method": {"name": "HSE06 supercell at one k-point, with the atoms held where r²SCAN+rVV10 left them after a search in PBEsol, and corrected for its size", "program": "VASP 6.6.1, with our DFT code for the band gap and the permittivities, our DFT code for the step to the valence-band top, and pydefect 0.10.1 for the correction", "known_error": "This sort of defect wasn't checked systematically, but donors' levels deeper than 0.1 eV were 0.3 eV from measured ones on average, and anion vacancies' 0.5 eV. Any check of this hybrid's levels against measurement, here or in the notes, used r²SCAN's step from the supercell's highest filled level to the valence-band top. None was repeated with the hybrid's own step, which is used here. That step is calculated in our DFT code, and is taken to be the same in VASP."}, "notes": ["Charges from +1 to −1 were calculated, in a supercell of 70 atoms whose images lie 11.5 Å apart. There, at one mean-value k-point, away from Γ, VASP relaxed eight defect structures with PBEsol, and then, with r²SCAN+rVV10, the best at each charge that the defect held. A relaxation stops, often at its first step in the second functional, once it is predicted to gain under 4 meV more in the first or 8 meV in the second, and that gain is counted. One that runs out of steps may have up to 50 meV left. The size correction (after Kumagai and Oba) uses a static permittivity of 15.3 to 15.4 by axis, from our DFT code's perturbation theory with r²SCAN. That functional gives this crystal a direct gap of only 0.22 eV, so the permittivity is a rough one, from a coarse k-mesh that avoids the points of high symmetry.", "Only the nearest neighbours are listed, so longer bonds may be left out.", "The remaining notes are on the crystal's structure and ground state.", "Without spin–orbit coupling, a narrow gap in r²SCAN+rVV10 of a compound of Sb, Te, Hg or Tl can be too wide as well as too narrow.", "With spin–orbit coupling a gap in r²SCAN+rVV10 is usually too narrow, so it needn't be nearer the real one than the gap without."], "caution": "Some of these results are doubtful; see the notes after them.", "values": {"host_band_gap_eV": 0.57, "stable_charges": [0, -1], "transition_levels": [{"charges": "0/-1", "above_valence_band_eV": null, "below_conduction_band_eV": null}]}, "structure": {"cell": {"a": 4.352, "c": 54.059}, "sites": [["Hg", "3a", 0, 0, 0], ["Ga", "3a", 0, 0, 0.196], ["Ga", "3a", 0, 0, 0.3993], ["Ga", "3a", 0, 0, 0.594], ["Ga", "3a", 0, 0, 0.7976], ["Sb", "3a", 0, 0, 0.0502], ["Sb", "3a", 0, 0, 0.245], ["Sb", "3a", 0, 0, 0.4483], ["Sb", "3a", 0, 0, 0.8466], ["Te", "3a", 0, 0, 0.6425]], "relaxed_in": "r²SCAN+rVV10", "starting_structure": "a calculated one, made by putting other elements into a structure from the Materials Project or the Crystallography Open Database and relaxing it with the learned potential PET-OMat"}, "ground_state": {"method": "r²SCAN+rVV10", "program": "our DFT code", "energy_above_hull_meV_per_atom": 15, "magnetic_order": "none"}, "notes_on_the_results": {"notes": ["VASP then ran HSE06 on two of the defect's structures and on the perfect cell, with the atoms held. Those are the states that were stable in r²SCAN or might become so, and the hybrid hasn't tested any other charge. The valence-band top is the perfect cell's highest level, moved by HSE06's own step from its k-point to the true top, and the gap of 0.6 eV is HSE06's by our DFT code. Spin–orbit coupling is left out, and may narrow that gap by up to a few tenths of an eV. The step from the perfect cell's highest filled level to the valence-band top is 0.25 eV, by two HSE06 runs in our DFT code on r²SCAN+rVV10's structures: the perfect supercell at its one k-point, and the crystal's own cell on a k-mesh. Having only one k-point shifts that level, usually downwards through the exact exchange, and counting the step from it cancels that error.", "A carrier is widely spread in the hybrid. In so small a cell its exchange with itself and the size correction then make its level too deep, so that isn't settled. In our tests such acceptors came out 0.15 to 0.35 eV deeper than measured.", "As the Fermi level rises through the gap, the defect's charge goes from 0 to −1. (0/−1) isn't settled, and came out 0.18 eV above the valence-band top and 0.39 eV below the conduction-band bottom. No positive state was found to be stable in the gap.", "Counting from the valence-band top, the study from r²SCAN+rVV10's energies, in the same gap, has (0/−1) shallow, about 0.021 eV from the valence-band top by a hydrogen-like model.", "At a charge of −1, it has 1 Ga at 2.58 Å and 3 Hg at 2.70 Å, where Te had 1 Ga at 2.62 Å and 3 Hg at 2.83 Å. At a charge of 0, with one unpaired electron and 58% of the atoms' spin on one Sb and four Te, it has 1 Ga at 2.58 Å and 3 Hg at 2.73 Å, where Te had 1 Ga at 2.62 Å and 3 Hg at 2.83 Å.", "At a charge of 0 a carrier has a wide orbital, which in so small a cell gains up to 0.06 eV too much by exchange with itself, so it may be bound that much less."]}, "run_times": {"this_property": ["Our DFT code, r²SCAN single point, 2 runs (10 atoms): 8 s (49 k-points) and 14 s (169 k-points) on 4 vCPUs (AMD EPYC).", "Our DFT code, r²SCAN single point with band energies, 3 runs (10 atoms, 100 k-points): from 12 s (bands at 3 k-points) to 18 s (bands at 55 k-points) on 4 vCPUs (AMD EPYC), summing to 47 s.", "Our DFT code, HSE06 single point with band energies, 2 runs (10 atoms, 64 k-points, bands at 3 k-points): 2.3 to 2.4 min each on 16 vCPUs (AMD EPYC).", "Our DFT code, r²SCAN single point with band energies (10 atoms, 100 k-points, bands at 4 k-points): 12 s on 4 vCPUs (Intel Xeon 6975P-C).", "Our DFT code, r²SCAN DFPT permittivity and Born charges with their ground state (10 atoms, 25 k-points): 5.8 min on 4 vCPUs (AMD EPYC 9R45).", "Our DFT code, r²SCAN DFPT Γ-point phonons with their ground state (10 atoms, 25 k-points): 52 min on 4 vCPUs (Intel Xeon 6975P-C).", "pydefect, finite-size charge corrections, 8 runs: 2 to 3 s each on 4 vCPUs, summing to 19 s.", "Our DFT code, HSE06 single point of the perfect supercell for the step to the valence-band top (70 atoms, 1 k-point): 95 s on 16 vCPUs (Intel Xeon).", "Our DFT code, HSE06 single point with band edges for the step to the valence-band top (10 atoms, 98 k-points): 71 s on 16 vCPUs (Intel Xeon).", "Its runs, timed or not, include those on the perfect crystal, and the semilocal search for the defect's structures."]}}